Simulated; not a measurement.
{"material": "amorphous SiO₂/largely crystalline HfO₂ with an oxide layer of 50% Ge and 50% Sr", "family": "dipole layers between amorphous silica and largely crystalline hafnia", "design": {"dopant": "Ge", "codopant": "Sr", "share": 50}, "added_cations_1e14_per_cm2": {"Ge": 3.63, "Sr": 3.63}, "method": "Learned potentials made this structure. NEP89 quenched the two films, and PET-MAD relaxed them, and then, with every mass set to 25 u, melted the middle of the stack at 5000 K, held it at 3200 K for 4.5 ps, cooled it to 1400 K in 9 ps and then to 100 K, and relaxed it. r²SCAN at 500 eV (PAW, Γ point, dipole correction) then relaxed it for up to 12 steps, towards 0.12 eV/Å. Atoms tagged 0 stayed where the potentials put them, and those tagged 2 moved as one body. The undoped stacks' and crystalline oxides' values were calculated beforehand in the DFT code, with the same PAW files. A threshold shift is the vacuum step of a blank, which is the same stack with a layer of HfO₂, less this stack's.", "check_against_measurements": "This method missed its check: for six elements, differences between mean shifts were 0.32 V off, where 0.25 was allowed and predicting no change gives 0.44. That supports a large change's direction, and not its size. The other quantities are unchecked. No measured shift was compared for Ge. Measured with Sr alone, in other stacks: the most negative of five caps of unknown dose (Kirsch et al., Applied Physics Letters, 2008), whose shifts were 0.25 to 0.6 V in size (Sivasubramani et al., VLSI Symposium 2007).", "limits": "There is no silicon channel, gate metal or fixed charge, and the layer was put at the interface by hand. The potentials have no explicit long-range electrostatics. PET-MAD's energies favour large dipoles more than r²SCAN's do, so it probably exaggerates differences between layers. The slab's free faces can set its gap. The melt's height is fixed by an assumed volume for each oxide, which the added thickness mostly repeats.", "note": "This is one small glass. Its step scatters from glass to glass by 0.6 to 1.2 V, depending on the layer, so only the mean of many is a prediction. A state's shares are as the DFT code divides it among the atoms, and another division would give other shares.", "zero_of_the_shifts": "The blank only adds HfO₂ to HfO₂, which should shift nothing, yet its vacuum step lies 0.26 ± 0.05 V from that of the stack with no layer, for an unknown cause. So the zero of these shifts is unsure by about that much, and those from the blank were mostly more negative than the measured ones.", "threshold_shift_of_all_cells_V": {"mean": -0.64, "standard_error": 0.074, "cells": 128, "mean_from_the_stack_with_no_layer": -0.375}, "r2SCAN": {"vacuum_step_hafnia_less_silica_eV": 0.884, "slab_gap_eV": 3.321, "highest_filled_state_shares": {"O": 0.95, "Si": 0.0, "Hf": 0.04, "Ge": 0.0, "Sr": 0.0}, "lowest_empty_state_shares": {"O": 0.69, "Si": 0.23, "Hf": 0.01, "Ge": 0.02, "Sr": 0.05}, "threshold_shift_V": -1.618, "largest_force_left_eV_per_angstrom": 0.095, "dopants": {"Ge": {"effective_coordination_number": 4.18, "oxygen_bond_angstrom": 1.77, "share_of_its_oxygens_on_Si": 0.19, "share_of_its_oxygens_on_Hf": 0.62}, "Sr": {"effective_coordination_number": 4.83, "oxygen_bond_angstrom": 2.537, "share_of_its_oxygens_on_Si": 0.47, "share_of_its_oxygens_on_Hf": 0.47}}, "Si_O_Si_bridges": 42, "oxygens_on_one_Si": 12, "O_O_bonds": 0}, "structure_from_the_learned_potentials": {"cell_angstrom": [10.5, 10.5, 29.0], "elements": "O O Si O O O O O O O Si O O O Si Si O O Si Si O O Si Si O O Si O Si Si O Si Si Si Si Si O Si Si O Si O Si O O O O O Si O O O O O O Si O O O O O O O Si O O Si O O O O O O Hf Hf Hf O O O Hf O O O O O Hf O O O Hf Hf Hf O O O Hf O O O O O Hf O O O O O O O Hf O O O O Hf O Hf O O Hf Hf O O O Hf O O O O O Hf O Hf Hf Hf Hf O Hf O O O Hf O Hf O Ge O O Ge Sr Ge O O O Sr O Sr O Sr Ge O O O O", "tags": "10100010110100101111011010000011100011111111101011110000100000100001011122112221211122111112122221211212212122121111121221112222222111121112222111111111111111111111", "positions_angstrom": [[8.596, 8.773, 10.003], [10.096, 2.97, 5.996], [1.071, 10.278, 11.181], [10.276, 7.886, 8.119], [8.275, 9.634, 7.476], [0.673, 5.413, 7.237], [8.276, 5.037, 10.274], [6.567, 9.819, 5.331], [1.057, 6.344, 9.682], [0.303, 1.178, 11.484], [7.968, 6.648, 6.345], [6.018, 1.313, 15.692], [10.433, 0.871, 7.54], [6.603, 4.826, 8.337], [4.118, 8.958, 16.774], [10.237, 1.318, 5.986], [4.106, 4.734, 12.504], [9.184, 2.527, 13.073], [9.272, 1.576, 11.786], [1.404, 5.077, 10.593], [8.426, 7.992, 5.489], [2.559, 10.39, 11.783], [4.871, 3.53, 11.824], [3.906, 7.888, 7.895], [6.084, 6.586, 10.268], [9.047, 0.356, 5.361], [1.273, 0.52, 8.371], [5.052, 3.951, 6.515], [8.095, 9.594, 5.863], [8.754, 8.41, 8.427], [5.928, 3.991, 10.712], [5.073, 7.795, 10.678], [3.132, 2.748, 9.612], [2.573, 0.771, 5.831], [4.541, 2.48, 6.966], [5.128, 10.182, 5.996], [0.101, 9.114, 11.777], [9.59, 2.716, 14.647], [8.937, 9.067, 11.588], [5.566, 2.662, 12.975], [6.706, 5.174, 9.904], [4.802, 0.033, 13.456], [3.264, 6.108, 12.534], [2.611, 4.272, 9.827], [0.059, 1.522, 15.058], [2.347, 10.496, 7.267], [8.388, 0.172, 11.846], [4.578, 6.407, 7.746], [9.282, 3.812, 9.969], [0.147, 4.093, 10.786], [9.196, 1.765, 17.705], [8.653, 2.414, 10.531], [7.896, 7.128, 7.914], [5.435, 1.147, 6.678], [3.135, 2.264, 6.17], [9.962, 4.317, 6.958], [7.923, 10.274, 16.121], [4.354, 2.448, 8.572], [2.32, 7.533, 7.656], [6.473, 6.124, 5.988], [8.878, 5.3, 6.235], [1.109, 0.936, 5.15], [4.329, 8.448, 9.358], [0.96, 6.769, 8.131], [9.624, 3.639, 8.405], [4.681, 8.892, 6.881], [5.628, 5.337, 7.138], [1.886, 1.848, 9.134], [3.78, 10.468, 5.072], [8.5, 8.147, 12.781], [8.19, 2.765, 15.456], [1.084, 9.981, 9.578], [5.676, 5.62, 21.918], [6.93, 2.118, 23.499], [6.002, 2.385, 19.539], [5.983, 9.359, 19.845], [8.399, 5.622, 22.104], [5.676, 2.118, 21.917], [5.638, 0.369, 23.874], [3.741, 6.127, 15.867], [5.637, 7.375, 23.873], [1.879, 3.39, 17.073], [3.256, 10.356, 16.626], [1.743, 5.848, 15.877], [0.384, 3.87, 23.865], [9.515, 7.37, 22.392], [1.063, 0.46, 17.96], [9.609, 7.303, 20.367], [4.224, 5.681, 18.07], [1.244, 0.236, 15.943], [4.746, 2.405, 14.821], [6.933, 9.117, 23.499], [9.06, 9.076, 18.39], [3.151, 2.121, 22.113], [5.679, 9.115, 21.916], [9.513, 3.87, 22.391], [0.384, 0.37, 23.866], [6.673, 7.466, 19.428], [8.4, 9.119, 22.105], [1.948, 9.558, 14.334], [0.77, 7.257, 18.623], [4.263, 7.373, 22.403], [1.989, 2.144, 19.52], [8.08, 7.368, 23.922], [2.825, 3.87, 23.925], [4.201, 7.334, 20.316], [5.637, 3.872, 23.874], [4.464, 3.905, 20.248], [8.078, 3.87, 23.918], [1.675, 9.119, 23.499], [9.832, 3.738, 20.133], [0.383, 7.37, 23.866], [8.369, 7.497, 15.846], [4.599, 4.33, 15.495], [5.656, 5.823, 19.802], [2.893, 1.59, 14.459], [3.054, 3.651, 18.764], [0.426, 5.614, 21.909], [2.978, 7.804, 17.044], [1.677, 5.618, 23.498], [6.932, 5.62, 23.499], [1.99, 5.262, 19.513], [4.362, 0.242, 20.314], [6.888, 4.342, 19.423], [9.514, 0.371, 22.393], [3.148, 9.123, 22.113], [2.824, 0.371, 23.928], [3.149, 5.622, 22.112], [0.423, 2.118, 21.911], [8.08, 0.369, 23.92], [4.264, 0.371, 22.404], [9.868, 0.327, 20.269], [0.01, 5.604, 19.679], [3.043, 0.424, 18.777], [0.095, 8.966, 19.65], [4.265, 3.872, 22.402], [4.819, 9.365, 18.176], [10.386, 1.905, 19.25], [4.975, 8.067, 15.733], [0.425, 9.115, 21.911], [8.396, 2.119, 22.105], [1.677, 2.12, 23.497], [2.823, 7.37, 23.926], [2.738, 7.17, 18.935], [6.803, 2.585, 17.728], [7.662, 1.481, 16.664], [10.079, 4.964, 17.69], [0.018, 9.19, 15.963], [3.092, 0.067, 13.502], [5.757, 0.611, 11.273], [8.92, 8.897, 16.701], [1.754, 5.661, 12.072], [5.868, 8.861, 11.515], [10.297, 4.168, 14.975], [7.755, 4.741, 17.081], [3.871, 2.437, 11.052], [0.191, 7.566, 14.174], [6.904, 0.566, 19.648], [6.66, 8.995, 14.236], [0.748, 4.544, 16.448], [3.802, 7.133, 11.443], [2.195, 9.144, 19.464], [4.313, 2.087, 18.333], [3.303, 6.717, 13.99]]}, "structure_after_r2SCAN": {"cell_angstrom": [10.5, 10.5, 29.0], "elements": "O O Si O O O O O O O Si O O O Si Si O O Si Si O O Si Si O O Si O Si Si O Si Si Si Si Si O Si Si O Si O Si O O O O O Si O O O O O O Si O O O O O O O Si O O Si O O O O O O Hf Hf Hf O O O Hf O O O O O Hf O O O Hf Hf Hf O O O Hf O O O O O Hf O O O O O O O Hf O O O O Hf O Hf O O Hf Hf O O O Hf O O O O O Hf O Hf Hf Hf Hf O Hf O O O Hf O Hf O Ge O O Ge Sr Ge O O O Sr O Sr O Sr Ge O O O O", "tags": "10100010110100101111011010000011100011111111101011110000100000100001011122112221211122111112122221211212212122121111121221112222222111121112222111111111111111111111", "positions_angstrom": [[8.527, 8.698, 9.984], [10.096, 2.97, 5.996], [1.009, 10.154, 11.178], [10.276, 7.886, 8.119], [8.275, 9.634, 7.476], [0.673, 5.413, 7.237], [8.239, 4.916, 10.306], [6.567, 9.819, 5.331], [1.064, 6.314, 9.676], [0.268, 1.049, 11.568], [7.968, 6.648, 6.345], [5.782, 0.9, 15.723], [10.433, 0.871, 7.54], [6.603, 4.826, 8.337], [3.832, 8.433, 16.828], [10.237, 1.318, 5.986], [4.201, 4.665, 12.408], [8.942, 2.318, 13.086], [9.213, 1.428, 11.787], [1.408, 5.025, 10.563], [8.426, 7.992, 5.489], [2.504, 10.193, 11.767], [4.872, 3.359, 11.835], [3.906, 7.888, 7.895], [5.923, 6.349, 10.344], [9.047, 0.356, 5.361], [1.273, 0.52, 8.371], [5.052, 3.951, 6.515], [8.095, 9.594, 5.863], [8.754, 8.41, 8.427], [5.972, 3.738, 10.709], [5.019, 7.646, 10.728], [3.126, 2.721, 9.608], [2.573, 0.771, 5.831], [4.541, 2.48, 6.966], [5.128, 10.182, 5.996], [0.039, 8.965, 11.682], [9.314, 2.312, 14.688], [8.883, 8.934, 11.581], [5.437, 2.417, 12.995], [6.664, 5.004, 9.94], [4.656, -0.263, 13.5], [3.251, 5.958, 12.583], [2.629, 4.253, 9.79], [-0.233, 1.069, 14.972], [2.347, 10.496, 7.267], [8.338, 0.03, 11.798], [4.578, 6.407, 7.746], [9.284, 3.726, 9.979], [0.156, 4.039, 10.761], [8.922, 1.299, 17.726], [8.718, 2.293, 10.492], [7.896, 7.128, 7.914], [5.435, 1.147, 6.678], [3.135, 2.264, 6.17], [9.962, 4.317, 6.958], [7.689, 9.805, 16.094], [4.354, 2.448, 8.572], [2.32, 7.533, 7.656], [6.473, 6.124, 5.988], [8.878, 5.3, 6.235], [1.109, 0.936, 5.15], [4.32, 8.353, 9.396], [0.96, 6.769, 8.131], [9.624, 3.639, 8.405], [4.681, 8.892, 6.881], [5.628, 5.337, 7.138], [1.872, 1.85, 9.11], [3.78, 10.468, 5.072], [8.446, 7.971, 12.736], [7.924, 2.296, 15.523], [1.061, 9.971, 9.553], [5.181, 5.013, 21.998], [6.436, 1.511, 23.58], [5.565, 1.712, 19.696], [5.538, 8.728, 19.977], [7.904, 5.015, 22.185], [5.182, 1.512, 21.998], [5.144, -0.238, 23.955], [3.511, 5.618, 15.96], [5.142, 6.768, 23.954], [1.649, 2.9, 17.046], [3.012, 9.838, 16.623], [1.509, 5.362, 15.878], [-0.111, 3.264, 23.946], [9.02, 6.764, 22.473], [0.812, 0.104, 17.858], [9.176, 6.683, 20.427], [3.856, 5.129, 18.112], [1.052, -0.124, 15.889], [4.547, 1.966, 14.809], [6.438, 8.51, 23.58], [8.788, 8.5, 18.328], [2.656, 1.514, 22.194], [5.184, 8.509, 21.996], [9.018, 3.264, 22.472], [-0.11, -0.237, 23.947], [6.256, 6.851, 19.574], [7.906, 8.513, 22.186], [1.768, 9.139, 14.25], [0.394, 6.674, 18.72], [3.768, 6.766, 22.484], [1.606, 1.625, 19.593], [7.585, 6.762, 24.003], [2.33, 3.264, 24.006], [3.749, 6.749, 20.387], [5.142, 3.266, 23.955], [4.023, 3.308, 20.341], [7.583, 3.264, 23.998], [1.181, 8.512, 23.58], [9.403, 3.166, 20.165], [-0.112, 6.763, 23.947], [8.267, 7.135, 15.64], [4.386, 3.852, 15.503], [5.215, 5.213, 19.9], [2.666, 1.165, 14.513], [2.685, 3.096, 18.822], [-0.068, 5.008, 21.99], [2.667, 7.297, 17.055], [1.182, 5.011, 23.578], [6.437, 5.014, 23.579], [1.653, 4.714, 19.576], [3.923, -0.311, 20.393], [6.426, 3.698, 19.581], [9.019, -0.236, 22.474], [2.654, 8.516, 22.194], [2.33, -0.236, 24.009], [2.654, 5.015, 22.192], [-0.071, 1.512, 21.992], [7.585, -0.238, 24.001], [3.77, -0.236, 22.485], [9.491, -0.259, 20.298], [-0.315, 5.014, 19.796], [2.679, -0.13, 18.793], [-0.338, 8.35, 19.748], [3.77, 3.266, 22.483], [4.393, 8.798, 18.301], [10.044, 1.348, 19.336], [4.792, 7.558, 15.878], [-0.069, 8.509, 21.992], [7.902, 1.513, 22.186], [1.183, 1.513, 23.578], [2.328, 6.764, 24.007], [2.355, 6.66, 18.945], [6.495, 1.852, 17.928], [7.402, 0.964, 16.714], [9.849, 4.403, 17.761], [-0.138, 8.805, 15.939], [2.934, -0.321, 13.52], [5.649, 0.399, 11.397], [8.756, 8.467, 16.625], [1.765, 5.519, 12.059], [5.9, 8.662, 11.537], [10.044, 3.734, 15.032], [7.508, 3.986, 17.419], [3.81, 2.341, 11.042], [-0.019, 7.132, 14.209], [6.496, -0.098, 19.848], [6.483, 8.478, 14.257], [0.503, 4.074, 16.486], [3.744, 7.118, 11.588], [1.732, 8.625, 19.468], [3.941, 1.519, 18.402], [3.206, 6.365, 14.097]]}, "run_times": ["melt and quench of 2 cells with the learned potential PET-MAD, 64 runs (164 atoms): 3,518 to 6,139 s each on 4 vCPUs (AMD EPYC).", "r²SCAN relaxation, 128 runs (164 atoms): 112 to 991 s each on 16 vCPUs (AMD EPYC, Intel Xeon).", "HSE06 single point, 4 runs (164 atoms): 433 to 729 s each on 16 vCPUs (AMD EPYC, Intel Xeon)."]}